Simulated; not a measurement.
{"formula": "CoNb2O6", "space_group": "Pbcn", "property": "infrared spectrum", "method": {"name": "r²SCAN+U (U = 2.3 eV on Co), from the harmonic vibrations at Γ and the Born charges, with those charges from Berry phases, and with the electronic permittivity in HSE06", "program": "dft", "known_error": "In our tests of r²SCAN on 200 measured infrared and Raman lines of 41 crystals, half of the frequencies were within 1.6% and nine in ten within 7%, soft ones worst, but no intensity was compared with a measurement; none of those tests was on a magnet."}, "notes": ["In our tests HSE06's electronic permittivity was 5% below the measured one in MnO, and 7 to 25% below PBEsol+U's in four oxides.", "By symmetry, the optical modes are 13Ag + 14B1g + 13B2g + 14B3g, seen in Raman spectra alone; 13B1u + 12B2u + 13B3u, seen in infrared spectra alone; and 13Au, seen in neither.", "Only a few kinds of bond are examined in naming a mode's motion, so it may also stretch others.", "The lines are at their harmonic, transverse frequencies. Stability away from Γ wasn't calculated. Intensities are areas, averaged over directions and for a mole of the formula as it's written. A relative one has the largest as 100, and is null where symmetry forbids the line. Brackets give the direction of the field that is absorbed. Only the main shares of the kinetic energy are given.", "The remaining notes are on the crystal's structure and ground state.", "In our tests on oxides, the gap in r²SCAN with a U missed measured ones by 0.5 eV on average, and was about as often too wide as too narrow.", "r²SCAN+U can choose the wrong magnetic order, or give one to a crystal that really has none."], "caution": "Some of these results are doubtful; see the notes after them.", "values": {"infrared_active_lines": 38, "strongest_line_cm-1": 664, "its_intensity_km_per_mol": 1783, "total_intensity_km_per_mol": 12075, "highest_polar_longitudinal_frequency_cm-1": 879, "lines": [{"frequency_cm-1": 73, "symmetry": "B3g", "relative_intensity": null, "raman_active": true, "kinetic_energy": "Nb 76%, O 24%"}, {"frequency_cm-1": 79, "symmetry": "Ag", "relative_intensity": null, "raman_active": true, "kinetic_energy": "Nb 75%, O 25%"}, {"frequency_cm-1": 84, "symmetry": "Au", "relative_intensity": null, "raman_active": false, "kinetic_energy": "Nb 44%, Co 34%, O 22%"}, {"frequency_cm-1": 104, "symmetry": "B3u (∥ a)", "relative_intensity": 0, "raman_active": false, "kinetic_energy": "Co 43%, Nb 33%, O 25%"}, {"frequency_cm-1": 126, "symmetry": "B2u (∥ b)", "relative_intensity": 4, "raman_active": false, "kinetic_energy": "Nb 79%, Co 17%"}, {"frequency_cm-1": 127, "symmetry": "B2g", "relative_intensity": null, "raman_active": true, "kinetic_energy": "Nb 72%, O 27%"}, {"frequency_cm-1": 138, "symmetry": "B1g", "relative_intensity": null, "raman_active": true, "kinetic_energy": "Nb 65%, O 25%"}, {"frequency_cm-1": 140, "symmetry": "B3g", "relative_intensity": null, "raman_active": true, "kinetic_energy": "Nb 61%, Co 27%"}, {"frequency_cm-1": 144, "symmetry": "B2g", "relative_intensity": null, "raman_active": true, "kinetic_energy": "Nb 52%, Co 30%, O 17%"}, {"frequency_cm-1": 149, "symmetry": "Ag", "relative_intensity": null, "raman_active": true, "kinetic_energy": "Co 46%, Nb 40%"}, {"frequency_cm-1": 150, "symmetry": "B1u (∥ c)", "relative_intensity": 6, "raman_active": false, "kinetic_energy": "Nb 42%, Co 37%, O 21%"}, {"frequency_cm-1": 155, "symmetry": "B1g", "relative_intensity": null, "raman_active": true, "kinetic_energy": "Co 81%"}, {"frequency_cm-1": 162, "symmetry": "B1u (∥ c)", "relative_intensity": 1, "raman_active": false, "kinetic_energy": "Co 43%, Nb 40%, O 17%"}, {"frequency_cm-1": 168, "symmetry": "B3g", "relative_intensity": null, "raman_active": true, "kinetic_energy": "Co 64%, Nb 25%"}, {"frequency_cm-1": 181, "symmetry": "B1g", "relative_intensity": null, "raman_active": true, "kinetic_energy": "O 48%, Nb 32%, Co 21%"}, {"frequency_cm-1": 185, "symmetry": "B3u (∥ a)", "relative_intensity": 15, "raman_active": false, "kinetic_energy": "Co 46%, Nb 32%, O 21%"}, {"frequency_cm-1": 190, "symmetry": "B3g", "relative_intensity": null, "raman_active": true, "kinetic_energy": "O 59%, Co 36%"}, {"frequency_cm-1": 191, "symmetry": "B1u (∥ c)", "relative_intensity": 5, "raman_active": false, "kinetic_energy": "O 51%, Co 28%, Nb 21%"}, {"frequency_cm-1": 193, "symmetry": "B2u (∥ b)", "relative_intensity": 0, "raman_active": false, "kinetic_energy": "O 54%, Co 25%, Nb 21%"}, {"frequency_cm-1": 194, "symmetry": "B2g", "relative_intensity": null, "raman_active": true, "kinetic_energy": "Co 41%, Nb 41%, O 18%"}, {"frequency_cm-1": 196, "symmetry": "B3u (∥ a)", "relative_intensity": 8, "raman_active": false, "kinetic_energy": "Co 44%, O 43%"}, {"frequency_cm-1": 199, "symmetry": "Au", "relative_intensity": null, "raman_active": false, "kinetic_energy": "Nb 70%, O 20%"}, {"frequency_cm-1": 203, "symmetry": "B1g", "relative_intensity": null, "raman_active": true, "kinetic_energy": "Nb 57%, Co 29%"}, {"frequency_cm-1": 209, "symmetry": "Ag", "relative_intensity": null, "raman_active": true, "kinetic_energy": "O 43%, Nb 35%, Co 22%"}, {"frequency_cm-1": 210, "symmetry": "Au", "relative_intensity": null, "raman_active": false, "kinetic_energy": "Nb 57%, Co 23%, O 20%"}, {"frequency_cm-1": 213, "symmetry": "B3g", "relative_intensity": null, "raman_active": true, "kinetic_energy": "O 48%, Co 27%, Nb 26%"}, {"frequency_cm-1": 220, "symmetry": "Ag", "relative_intensity": null, "raman_active": true, "kinetic_energy": "O 70%, Nb 30%"}, {"frequency_cm-1": 222, "symmetry": "B1u (∥ c)", "relative_intensity": 62, "raman_active": false, "kinetic_energy": "O 74%, Nb 25%"}, {"frequency_cm-1": 229, "symmetry": "B3u (∥ a)", "relative_intensity": 12, "raman_active": false, "kinetic_energy": "O 69%, Nb 31%"}, {"frequency_cm-1": 235, "symmetry": "B2u (∥ b)", "relative_intensity": 10, "raman_active": false, "kinetic_energy": "O 50%, Co 31%, Nb 19%"}, {"frequency_cm-1": 237, "symmetry": "B1u (∥ c)", "relative_intensity": 46, "raman_active": false, "kinetic_energy": "O 48%, Nb 36%, Co 16%"}, {"frequency_cm-1": 237, "symmetry": "Au", "relative_intensity": null, "raman_active": false, "kinetic_energy": "Nb 67%, Co 27%"}, {"frequency_cm-1": 239, "symmetry": "B1g", "relative_intensity": null, "raman_active": true, "kinetic_energy": "Nb 62%, O 30%"}, {"frequency_cm-1": 240, "symmetry": "B3u (∥ a)", "relative_intensity": 6, "raman_active": false, "kinetic_energy": "Nb 61%, O 32%"}, {"frequency_cm-1": 244, "symmetry": "Ag", "relative_intensity": null, "raman_active": true, "kinetic_energy": "O 48%, Nb 28%, Co 24%"}, {"frequency_cm-1": 249, "symmetry": "B2u (∥ b)", "relative_intensity": 47, "raman_active": false, "kinetic_energy": "O 49%, Nb 47%"}, {"frequency_cm-1": 251, "symmetry": "B2g", "relative_intensity": null, "raman_active": true, "kinetic_energy": "Nb 57%, O 25%, Co 18%"}, {"frequency_cm-1": 261, "symmetry": "B3u (∥ a)", "relative_intensity": 0, "raman_active": false, "kinetic_energy": "O 59%, Nb 21%, Co 20%"}, {"frequency_cm-1": 265, "symmetry": "B2g", "relative_intensity": null, "raman_active": true, "kinetic_energy": "O 76%, Nb 22%"}, {"frequency_cm-1": 266, "symmetry": "B3g", "relative_intensity": null, "raman_active": true, "kinetic_energy": "O 99%"}, {"frequency_cm-1": 271, "symmetry": "B1g", "relative_intensity": null, "raman_active": true, "kinetic_energy": "O 47%, Co 36%, Nb 17%"}, {"frequency_cm-1": 275, "symmetry": "Au", "relative_intensity": null, "raman_active": false, "kinetic_energy": "O 82%, Nb 15%"}, {"frequency_cm-1": 277, "symmetry": "B2u (∥ b)", "relative_intensity": 5, "raman_active": false, "kinetic_energy": "O 94%"}, {"frequency_cm-1": 283, "symmetry": "B1u (∥ c)", "relative_intensity": 0, "raman_active": false, "kinetic_energy": "O 78%"}, {"frequency_cm-1": 288, "symmetry": "B3g", "relative_intensity": null, "raman_active": true, "kinetic_energy": "Co 39%, O 34%, Nb 27%"}, {"frequency_cm-1": 289, "symmetry": "Ag", "relative_intensity": null, "raman_active": true, "kinetic_energy": "O 71%, Nb 28%"}, {"frequency_cm-1": 290, "symmetry": "B2g", "relative_intensity": null, "raman_active": true, "kinetic_energy": "O 95%"}, {"frequency_cm-1": 299, "symmetry": "Au", "relative_intensity": null, "raman_active": false, "kinetic_energy": "O 95%"}, {"frequency_cm-1": 303, "symmetry": "Ag", "relative_intensity": null, "raman_active": true, "kinetic_energy": "O 81%, Nb 16%"}, {"frequency_cm-1": 305, "symmetry": "B1g", "relative_intensity": null, "raman_active": true, "kinetic_energy": "O 98%"}, {"frequency_cm-1": 314, "symmetry": "B1u (∥ c)", "relative_intensity": 0, "raman_active": false, "kinetic_energy": "O 88%"}, {"frequency_cm-1": 315, "symmetry": "B2g", "relative_intensity": null, "raman_active": true, "kinetic_energy": "O 89%"}, {"frequency_cm-1": 330, "symmetry": "B1g", "relative_intensity": null, "raman_active": true, "kinetic_energy": "O 72%"}, {"frequency_cm-1": 330, "symmetry": "B1u (∥ c)", "relative_intensity": 21, "raman_active": false, "kinetic_energy": "O 45%, Co 29%, Nb 26%"}, {"frequency_cm-1": 333, "symmetry": "B3u (∥ a)", "relative_intensity": 2, "raman_active": false, "kinetic_energy": "O 76%, Co 19%"}, {"frequency_cm-1": 336, "symmetry": "Au", "relative_intensity": null, "raman_active": false, "kinetic_energy": "O 90%"}, {"frequency_cm-1": 341, "symmetry": "Ag", "relative_intensity": null, "raman_active": true, "kinetic_energy": "O 96%"}, {"frequency_cm-1": 344, "symmetry": "B2u (∥ b)", "relative_intensity": 11, "raman_active": false, "kinetic_energy": "O 70%, Nb 30%"}, {"frequency_cm-1": 345, "symmetry": "B3g", "relative_intensity": null, "raman_active": true, "kinetic_energy": "O 73%, Nb 25%"}, {"frequency_cm-1": 366, "symmetry": "B3g", "relative_intensity": null, "raman_active": true, "kinetic_energy": "O 94%"}, {"frequency_cm-1": 381, "symmetry": "B3u (∥ a)", "relative_intensity": 7, "raman_active": false, "kinetic_energy": "O 96%"}, {"frequency_cm-1": 391, "symmetry": "B1g", "relative_intensity": null, "raman_active": true, "kinetic_energy": "O 92%"}, {"frequency_cm-1": 392, "symmetry": "B2g", "relative_intensity": null, "raman_active": true, "kinetic_energy": "O 99%"}, {"frequency_cm-1": 401, "symmetry": "Ag", "relative_intensity": null, "raman_active": true, "kinetic_energy": "O 83%, Nb 17%"}, {"frequency_cm-1": 405, "symmetry": "Au", "relative_intensity": null, "raman_active": false, "kinetic_energy": "O 95%"}, {"frequency_cm-1": 405, "symmetry": "B1u (∥ c)", "relative_intensity": 0, "raman_active": false, "kinetic_energy": "O 84%"}, {"frequency_cm-1": 409, "symmetry": "B2u (∥ b)", "relative_intensity": 0, "raman_active": false, "kinetic_energy": "O 98%"}, {"frequency_cm-1": 417, "symmetry": "B3g", "relative_intensity": null, "raman_active": true, "kinetic_energy": "O 77%, Nb 22%", "motion": "stretches Nb–O"}, {"frequency_cm-1": 435, "symmetry": "B1g", "relative_intensity": null, "raman_active": true, "kinetic_energy": "O 100%"}, {"frequency_cm-1": 439, "symmetry": "B2u (∥ b)", "relative_intensity": 68, "raman_active": false, "kinetic_energy": "O 78%, Nb 22%", "motion": "stretches Nb–O"}, {"frequency_cm-1": 440, "symmetry": "Au", "relative_intensity": null, "raman_active": false, "kinetic_energy": "O 99%"}, {"frequency_cm-1": 448, "symmetry": "B2u (∥ b)", "relative_intensity": 1, "raman_active": false, "kinetic_energy": "O 97%"}, {"frequency_cm-1": 449, "symmetry": "B3g", "relative_intensity": null, "raman_active": true, "kinetic_energy": "O 92%"}, {"frequency_cm-1": 451, "symmetry": "B3u (∥ a)", "relative_intensity": 12, "raman_active": false, "kinetic_energy": "O 93%", "motion": "stretches Nb–O"}, {"frequency_cm-1": 456, "symmetry": "B2g", "relative_intensity": null, "raman_active": true, "kinetic_energy": "O 92%", "motion": "stretches Nb–O"}, {"frequency_cm-1": 474, "symmetry": "Ag", "relative_intensity": null, "raman_active": true, "kinetic_energy": "O 98%", "motion": "stretches Nb–O"}, {"frequency_cm-1": 478, "symmetry": "B3u (∥ a)", "relative_intensity": 7, "raman_active": false, "kinetic_energy": "O 93%", "motion": "stretches Nb–O"}, {"frequency_cm-1": 479, "symmetry": "B1u (∥ c)", "relative_intensity": 12, "raman_active": false, "kinetic_energy": "O 96%", "motion": "stretches Nb–O"}, {"frequency_cm-1": 483, "symmetry": "B1g", "relative_intensity": null, "raman_active": true, "kinetic_energy": "O 92%", "motion": "stretches Nb–O"}, {"frequency_cm-1": 485, "symmetry": "B2g", "relative_intensity": null, "raman_active": true, "kinetic_energy": "O 97%", "motion": "stretches Nb–O"}, {"frequency_cm-1": 514, "symmetry": "B1u (∥ c)", "relative_intensity": 83, "raman_active": false, "kinetic_energy": "O 96%", "motion": "stretches Nb–O"}, {"frequency_cm-1": 518, "symmetry": "Ag", "relative_intensity": null, "raman_active": true, "kinetic_energy": "O 96%", "motion": "stretches Nb–O"}, {"frequency_cm-1": 528, "symmetry": "Au", "relative_intensity": null, "raman_active": false, "kinetic_energy": "O 94%", "motion": "stretches Nb–O"}, {"frequency_cm-1": 558, "symmetry": "B1g", "relative_intensity": null, "raman_active": true, "kinetic_energy": "O 94%", "motion": "stretches Nb–O"}, {"frequency_cm-1": 561, "symmetry": "B3u (∥ a)", "relative_intensity": 41, "raman_active": false, "kinetic_energy": "O 85%", "motion": "stretches Nb–O"}, {"frequency_cm-1": 562, "symmetry": "Au", "relative_intensity": null, "raman_active": false, "kinetic_energy": "O 94%", "motion": "stretches Nb–O"}, {"frequency_cm-1": 587, "symmetry": "B3g", "relative_intensity": null, "raman_active": true, "kinetic_energy": "O 97%", "motion": "stretches Nb–O"}, {"frequency_cm-1": 605, "symmetry": "B1u (∥ c)", "relative_intensity": 24, "raman_active": false, "kinetic_energy": "O 87%", "motion": "stretches Nb–O"}, {"frequency_cm-1": 611, "symmetry": "B2u (∥ b)", "relative_intensity": 8, "raman_active": false, "kinetic_energy": "O 96%", "motion": "stretches Nb–O"}, {"frequency_cm-1": 621, "symmetry": "B2g", "relative_intensity": null, "raman_active": true, "kinetic_energy": "O 87%", "motion": "stretches Nb–O"}, {"frequency_cm-1": 636, "symmetry": "Ag", "relative_intensity": null, "raman_active": true, "kinetic_energy": "O 86%", "motion": "stretches Nb–O"}, {"frequency_cm-1": 655, "symmetry": "Au", "relative_intensity": null, "raman_active": false, "kinetic_energy": "O 87%", "motion": "stretches Nb–O"}, {"frequency_cm-1": 664, "symmetry": "B3u (∥ a)", "relative_intensity": 100, "raman_active": false, "kinetic_energy": "O 84%, Nb 15%", "motion": "stretches Nb–O"}, {"frequency_cm-1": 670, "symmetry": "B1g", "relative_intensity": null, "raman_active": true, "kinetic_energy": "O 89%", "motion": "stretches Nb–O"}, {"frequency_cm-1": 687, "symmetry": "B2u (∥ b)", "relative_intensity": 26, "raman_active": false, "kinetic_energy": "O 83%, Nb 17%", "motion": "stretches Nb–O"}, {"frequency_cm-1": 702, "symmetry": "B3g", "relative_intensity": null, "raman_active": true, "kinetic_energy": "O 86%", "motion": "stretches Nb–O"}, {"frequency_cm-1": 792, "symmetry": "Au", "relative_intensity": null, "raman_active": false, "kinetic_energy": "O 96%", "motion": "stretches Nb–O"}, {"frequency_cm-1": 802, "symmetry": "B2u (∥ b)", "relative_intensity": 17, "raman_active": false, "kinetic_energy": "O 97%", "motion": "stretches Nb–O"}, {"frequency_cm-1": 812, "symmetry": "B1g", "relative_intensity": null, "raman_active": true, "kinetic_energy": "O 95%", "motion": "stretches Nb–O"}, {"frequency_cm-1": 818, "symmetry": "B2g", "relative_intensity": null, "raman_active": true, "kinetic_energy": "O 91%", "motion": "stretches Nb–O"}, {"frequency_cm-1": 820, "symmetry": "B3g", "relative_intensity": null, "raman_active": true, "kinetic_energy": "O 96%", "motion": "stretches Nb–O"}, {"frequency_cm-1": 823, "symmetry": "B3u (∥ a)", "relative_intensity": 1, "raman_active": false, "kinetic_energy": "O 95%", "motion": "stretches Nb–O"}, {"frequency_cm-1": 843, "symmetry": "B1u (∥ c)", "relative_intensity": 10, "raman_active": false, "kinetic_energy": "O 86%", "motion": "stretches Nb–O"}, {"frequency_cm-1": 872, "symmetry": "Ag", "relative_intensity": null, "raman_active": true, "kinetic_energy": "O 88%", "motion": "stretches Nb–O"}, {"frequency_cm-1": 875, "symmetry": "B2g", "relative_intensity": null, "raman_active": true, "kinetic_energy": "O 87%", "motion": "stretches Nb–O"}]}, "structure": {"cell": {"a": 14.157, "b": 5.744, "c": 5.046}, "sites": [["Co", "4c", 0, 0.1588, 0.25], ["Nb", "8d", 0.1598, 0.3188, 0.7482], ["O", "8d", 0.0789, 0.1188, 0.907], ["O", "8d", 0.0958, 0.3947, 0.425], ["O", "8d", 0.2445, 0.3753, 0.0773]], "relaxed_in": "r²SCAN+U (U = 2.3 eV on Co)", "starting_structure": "a measured one from the Crystallography Open Database"}, "ground_state": {"method": "r²SCAN+U", "program": "dft", "energy_above_hull_meV_per_atom": 0, "magnetic_order": "ferromagnetic", "kind_of_order_is_decided_in_this_method": false}, "notes_on_the_results": {"notes": ["The second strongest line, at 514 cm⁻¹, is 83% as strong as the strongest, so a small error could make them change places.", "The Born charges, as means over directions and each element's atoms, are 2.73 for Co, 6.22 for Nb and −2.53 for O. A line's dipole needn't follow from the mean Born charges, since their principal values run from −4.72 to −0.99 for O.", "The remaining notes are on the crystal's structure and ground state.", "The magnetic order is undecided, since the lowest states are too close to rank with confidence.", "The gap depends on the order: in r²SCAN+U and on the same k-points, another state, with opposed spins and no net moment, has a gap that is 0.14 eV wider."]}, "run_times": {"this_property": ["r²SCAN+U finite-difference Γ-point phonons with their ground state (36 atoms, 40 k-points, spin-polarised): 58 min on 16 vCPUs (Intel Xeon).", "r²SCAN+U single point with Berry-phase polarisation, 28 runs (36 atoms, 60 k-points, spin-polarised): 3.4 to 17 min each on 16 vCPUs, summing to 2.8 h.", "HSE06 single point (36 atoms, 12 k-points, spin-polarised): 8.2 min on 16 vCPUs (Intel Xeon).", "HSE06 DFPT permittivity and Born charges with their ground state (36 atoms, 12 k-points, spin-polarised): 20 min on 32 vCPUs (AMD EPYC).", "Together these used 74 vCPU-hours."]}}